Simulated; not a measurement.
{"formula": "SrGa2(SeO3)4", "space_group": "P-1", "property": "refractive index and optical absorption", "method": {"name": "r²SCAN by independent particles, moved to HSE06's gap, without excitons, local fields, phonons or spin–orbit coupling", "program": "dft", "known_error": "In our tests on 54 crystals with direct gaps over 1.2 eV, it missed the refractive index measured below the gap by 3% on average, while Abbe numbers were about a quarter too high, and absorption near the edge was often only half the measured."}, "notes": ["Local fields, which are strong in a molecule or a molecular ion, would lower the index most along its bonds, and can halve the birefringence.", "Coordinates of k are in the reciprocal axes of the conventional cell.", "The remaining notes are on the crystal's structure and ground state.", "The gap in r²SCAN is typically 20 to 30% too narrow, by our tests."], "values": {"refractive_index_at_long_wavelengths": 1.86, "electronic_permittivity": 3.46, "refractive_index_at_589_nm": 1.89, "refractive_index_at_589_nm_by_polarisation": {"at 19° from b": 1.82, "at 14° from c": 1.91, "at 3° from a": 1.95}, "birefringence_at_long_wavelengths": 0.121, "birefringence_at_589_nm": 0.13, "abbe_number": 40, "onset_of_direct_absorption_at_1_per_μm_eV": 5.74, "onset_above_band_gap_eV": 0.05, "onset_of_direct_absorption_at_10_per_μm_eV": 5.9, "direct_absorption_at_589_nm_per_μm": 0, "efficiency_of_an_ideal_solar_cell_0.5_μm_thick_by_direct_absorption_percent": 0.0}, "structure": {"cell": {"a": 5.148, "b": 6.886, "c": 14.879, "alpha": 85.79, "beta": 89.32, "gamma": 84.36}, "sites": [["Sr", "2i", 0.0725, 0.0067, 0.2507], ["Ga", "1a", 0, 0, 0], ["Ga", "1b", 0, 0, 0.5], ["Ga", "2i", 0.466, 0.4982, 0.249], ["Se", "2i", 0.0325, 0.5559, 0.6218], ["Se", "2i", 0.0372, 0.4445, 0.8797], ["Se", "2i", 0.4617, 0.1975, 0.5856], ["Se", "2i", 0.4849, 0.1961, 0.0834], ["O", "2i", 0.0015, 0.282, 0.9688], ["O", "2i", 0.0705, 0.7148, 0.5316], ["O", "2i", 0.121, 0.6516, 0.2061], ["O", "2i", 0.1927, 0.6519, 0.7073], ["O", "2i", 0.2027, 0.063, 0.6043], ["O", "2i", 0.2166, 0.9286, 0.8933], ["O", "2i", 0.2864, 0.3843, 0.3521], ["O", "2i", 0.2944, -0.0113, 0.4166], ["O", "2i", 0.2994, 1.0039, 0.081], ["O", "2i", 0.3606, 0.3929, 0.8561], ["O", "2i", 0.3972, 0.2542, 0.1907], ["O", "2i", 0.4958, 0.7514, 0.3051]], "relaxed_in": "r²SCAN", "starting_structure": "a calculated one from the Open Quantum Materials Database"}, "ground_state": {"method": "r²SCAN", "program": "dft", "energy_above_hull_meV_per_atom": 0, "magnetic_order": "none"}, "notes_on_the_results": {"notes": ["Every transition is moved up by 1.02 eV, which makes the least direct gap 5.73 eV, as in HSE06. The band gap in HSE06 is 5.69 eV, and without phonons nothing is absorbed between the two.", "The transition across r²SCAN's least direct gap, at a point near k = (0.25, −0.18, 0.09), is weak: its Kane energy 2|p|²/m is 0.09 eV, as a mean over polarisations. The first transition at that point whose mean Kane energy is 1 eV or more lies 1.20 eV higher.", "Some polarisation reaches 1 per μm at 5.73 eV, and at 5.82 eV all of them do, a spread of 0.09 eV. The first polarisation lies at 34° from c and the last at 45° from c, 77° apart.", "Up to 13 eV, the mean ε₂, smoothed by 0.1 eV, has peaks of 4.5 at 7.4 eV and 3.3 at 12.0 eV.", "The onsets share the error of HSE06's gap. In our tests on crystals other than halides to which it gave 4 to 6 eV, HSE06 missed 14 measured band gaps by 0.4 eV on average, nearly always too narrow, and 28 edges of absorption by as much, either way."]}, "run_times": {"this_property": ["HSE06 single point with band energies (38 atoms, 12 k-points, bands at 8 k-points): 65 s on 16 vCPUs (AMD EPYC).", "r²SCAN single point with independent-particle optics (38 atoms, 32 k-points, 295 bands, k·p interpolation between the k-points): 61 s on 16 vCPUs (AMD EPYC).", "r²SCAN single point with independent-particle optics (38 atoms, 32 k-points, 1 k-point for the optics, 81 empty bands): 30 s on 16 vCPUs (AMD EPYC).", "Together these used 42 vCPU-minutes."]}}